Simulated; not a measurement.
{"formula": "Ca3In12Ga", "space_group": "P4/mmm", "property": "optical response and colour of a metal", "method": {"name": "r²SCAN", "program": "dft", "known_error": "In our tests on 21 metals, its reflectance near 633 nm missed the measured one by 4 percentage points in the median, but by 19 to 28 in copper, TiN and AuAl₂, and in an earlier test by 38 in VN."}, "notes": ["The spectrum is that of independent particles, without local fields or spin–orbit coupling. The free electrons' damping isn't calculated, but taken as 0.1 eV. The transitions between bands are smeared by 0.1 eV, and their lifetimes, which would smooth peaks and dips, are left out.", "A reflectance is a flat surface's at normal incidence, and the colour is that of its mirror reflection in daylight. They and ε are means over polarisations. The film is free-standing and has that mean ε, and the sunlight is AM1.5G. The sphere is far smaller than the wavelength, and a value for a range is a mean over photon energy.", "The lowest plasmon is taken as the first energy at which ε₁ rises through zero with an ε₂ under 2, or under 5 if that zero is sharp. The strongest peak of energy loss can lie far higher. Over 8 eV ε₁ often grazes zero, so the plasmon can be many eV wide, and another zero could have counted. Its energy hasn't been tested against measurement."], "values": {"unscreened_plasma_energy_of_free_electrons_eV": 5.71, "least_unscreened_plasma_energy_over_polarisations_eV": 4.27, "polarisation_of_plasmon_and_onset": "across c", "lowest_plasmon_eV": 11.51, "interband_onset_eV": null, "reflectance_percent": {"450 nm": 82, "550 nm": 85, "633 nm": 87, "650 nm": 87}, "permittivity_at_633_nm": {"ε1": -33, "ε2": 16}, "interband_ε2": {"0.5 eV": 157, "0.75 eV": 128, "1 eV": 81, "1.25 eV": 53, "1.5 eV": 34, "2 eV": 14, "3 eV": 6.1, "5 eV": 3.4}, "plasmonic_quality_−ε1/ε2_at_633_nm": 2.1, "colour_CIELAB": {"L*": 94, "a*": 0, "b*": 2, "C*": 2}, "sunlight_absorbed_by_an_opaque_piece_percent": 15, "daylight_through_a_10_nm_film_percent": 20, "width_of_hyperbolic_range_eV": 0.0, "absorption_of_a_small_sphere_in_water_um2_per_um3": {"400 to 700 nm": 7.9, "700 to 1350 nm": 1.4}, "mean_interband_ε2_from_800_to_2500_nm": 88}, "structure": {"cell": {"a": 4.65, "c": 18.787}, "sites": [["Ca", "1a", 0, 0, 0], ["Ca", "2g", 0, 0, 0.2536], ["In", "1c", 0.5, 0.5, 0], ["In", "1d", 0.5, 0.5, 0.5], ["In", "2h", 0.5, 0.5, 0.2465], ["In", "4i", 0, 0.5, 0.1263], ["In", "4i", 0, 0.5, 0.3813], ["Ga", "1b", 0, 0, 0.5]], "relaxed_in": "r²SCAN", "starting_structure": "a calculated one from the Alexandria database"}, "ground_state": {"method": "r²SCAN", "program": "dft", "energy_above_hull_meV_per_atom": 60, "magnetic_order": "none"}, "notes_on_the_results": {"notes": ["The free electrons' plasma energy is 5.71 eV (6.3 across c and 4.3 along c). The plasmon is given for light polarised across c, where the crystal conducts best. With the transitions between bands, the lowest plasmon lies at 11.51 eV, where that polarisation's ε₁ rises through zero and ε₂, with the free electrons' part, is 0.12.", "For light polarised across c, the ε₂ of the transitions between bands is already over 1 at 0.3 eV, the lowest energy that is looked at, so no onset is given. A clear window, in which it stays under 1 just above the plasmon, is looked for only where the plasmon lies under 5 eV.", "At 633 nm, depending on the polarisation, it reflects 86% across c and 88% along c, a contrast of 2 points.", "The absorption of a small sphere of it in water has no strong, clear peak between 0.5 and 5 eV, but rises to 140 μm² per μm³ by 5 eV. The sphere's plasmon needs ε₁ near −3.5 and a small ε₂."]}, "run_times": {"this_property": ["r²SCAN single point with independent-particle optics (16 atoms, 196 k-points, 98-point k-mesh for the optics, 230 bands, k·p interpolation between the k-points): 3.2 min on 4 vCPUs (AMD EPYC)."]}}